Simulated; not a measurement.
{"material": "amorphous SiO₂/largely crystalline HfO₂ with an oxide layer of 75% Zr and 25% Al", "family": "dipole layers between amorphous silica and largely crystalline hafnia", "design": {"dopant": "Zr", "codopant": "Al", "share": 25}, "added_cations_1e14_per_cm2": {"Al": 1.81, "Zr": 5.44}, "method": "Learned potentials made this structure. NEP89 quenched the two films, and PET-MAD relaxed them, and then, with every mass set to 25 u, melted the middle of the stack at 5000 K, held it at 3200 K for 4.5 ps, cooled it to 1400 K in 9 ps and then to 100 K, and relaxed it. r²SCAN at 500 eV (PAW, Γ point, dipole correction) then relaxed it for up to 12 steps, towards 0.12 eV/Å. Atoms tagged 0 stayed where the potentials put them, and those tagged 2 moved as one body. The undoped stacks' and crystalline oxides' values were calculated beforehand in the DFT code, with the same PAW files. A threshold shift is the vacuum step of a blank, which is the same stack with a layer of HfO₂, less this stack's.", "check_against_measurements": "This method missed its check: for six elements, differences between mean shifts were 0.32 V off, where 0.25 was allowed and predicting no change gives 0.44. That supports a large change's direction, and not its size. The other quantities are unchecked. Measured with Al alone, in other stacks: +40 mV for each 10¹⁴/cm² (Suarez-Segovia et al., IEEE Electron Device Letters), and +0.12 V for 0.56 nm of its oxide (Zheng et al., IEEE Transactions on Electron Devices, 2022). No measured shift was compared for Zr.", "limits": "There is no silicon channel, gate metal or fixed charge, and the layer was put at the interface by hand. The potentials have no explicit long-range electrostatics. PET-MAD's energies favour large dipoles more than r²SCAN's do, so it probably exaggerates differences between layers. The slab's free faces can set its gap. The melt's height is fixed by an assumed volume for each oxide, which the added thickness mostly repeats.", "note": "This is one small glass. Its step scatters from glass to glass by 0.6 to 1.2 V, depending on the layer, so only the mean of many is a prediction. A state's shares are as the DFT code divides it among the atoms, and another division would give other shares.", "zero_of_the_shifts": "The blank only adds HfO₂ to HfO₂, which should shift nothing, yet its vacuum step lies 0.26 ± 0.05 V from that of the stack with no layer, for an unknown cause. So the zero of these shifts is unsure by about that much, and those from the blank were mostly more negative than the measured ones. This layer's mean shift is negative from the blank and positive from the stack with no layer, so the calculation doesn't show which way it moves a threshold.", "threshold_shift_of_all_cells_V": {"mean": -0.049, "standard_error": 0.066, "cells": 128, "mean_from_the_stack_with_no_layer": 0.216}, "r2SCAN": {"vacuum_step_hafnia_less_silica_eV": -1.674, "slab_gap_eV": 4.163, "highest_filled_state_shares": {"O": 0.95, "Si": 0.0, "Hf": 0.04, "Zr": 0.01, "Al": 0.0}, "lowest_empty_state_shares": {"O": 0.4, "Si": 0.0, "Hf": 0.54, "Zr": 0.06, "Al": 0.0}, "threshold_shift_V": 0.379, "largest_force_left_eV_per_angstrom": 0.098, "dopants": {"Al": {"effective_coordination_number": 4.47, "oxygen_bond_angstrom": 1.805, "share_of_its_oxygens_on_Si": 0.22, "share_of_its_oxygens_on_Hf": 0.67}, "Zr": {"effective_coordination_number": 4.89, "oxygen_bond_angstrom": 2.049, "share_of_its_oxygens_on_Si": 0.38, "share_of_its_oxygens_on_Hf": 0.54}}, "Si_O_Si_bridges": 42, "oxygens_on_one_Si": 12, "O_O_bonds": 0}, "structure_from_the_learned_potentials": {"cell_angstrom": [10.5, 10.5, 29.0], "elements": "O O Si O O O O Si O O O Si O O O Si O Si Si O O O O O O O Si O Si Si O O O Si O O Si O Si O Si O O O O Si O O Si O Si O O O O Si O O Si O O Si Si O O Si Si O Si Si O O O O Hf O O O O O O O O O Hf Hf O Hf Hf O O Hf O Hf O O O Hf O Hf Hf O O O O O O Hf Hf O O O Hf Hf O O Hf O Hf O O Hf O O O Hf O O O O Hf Hf O Hf O O O Hf O O O O Hf Hf O O Zr O O O O Al O Al O O O Zr O Zr Zr O O O Zr O Zr", "tags": "10001001100001100100101100100110101011111001100111110011100001001111001122121112221222121112211211212121222122111212121122221221111222112111212111111111111111111111111", "positions_angstrom": [[6.443, 9.059, 9.906], [10.329, 9.98, 5.472], [3.38, 1.358, 6.175], [6.757, 5.049, 8.369], [0.656, 9.345, 10.007], [6.169, 8.656, 5.672], [4.841, 9.188, 7.854], [0.999, 5.599, 16.23], [3.984, 10.383, 12.544], [3.032, 5.545, 5.247], [8.821, 7.913, 5.548], [7.364, 7.682, 6.215], [7.902, 3.769, 6.4], [8.483, 7.437, 10.18], [3.581, 1.85, 10.629], [0.332, 0.782, 6.29], [10.494, 8.426, 7.58], [4.299, 2.029, 9.167], [10.331, 9.633, 8.67], [9.469, 2.91, 8.396], [9.358, 4.123, 10.796], [4.723, 3.605, 8.996], [4.945, 5.836, 10.479], [5.468, 0.878, 9.278], [10.488, 4.592, 6.692], [1.016, 7.548, 5.281], [10.301, 3.418, 9.711], [3.54, 8.05, 5.909], [9.413, 3.357, 6.836], [4.666, 6.102, 12.099], [8.599, 4.596, 15.0], [0.295, 0.471, 7.894], [0.52, 2.232, 10.558], [10.304, 8.426, 5.95], [0.813, 4.983, 17.763], [1.853, 0.997, 5.855], [0.701, 9.211, 11.623], [3.235, 5.431, 12.545], [3.631, 8.998, 11.76], [3.1, 2.37, 13.153], [0.007, 1.641, 12.008], [9.912, 2.078, 5.968], [6.963, 6.157, 5.912], [6.811, 4.158, 10.709], [0.877, 4.527, 9.163], [3.625, 4.202, 6.013], [1.872, 6.428, 7.412], [8.643, 1.834, 14.482], [7.787, 8.518, 9.217], [3.885, 9.339, 10.204], [5.771, 4.697, 9.625], [8.948, 1.18, 11.76], [3.558, 1.579, 7.782], [3.666, 2.724, 5.324], [4.596, 7.778, 12.297], [5.148, 9.779, 9.3], [2.117, 8.522, 11.998], [4.324, 0.111, 5.708], [2.386, 6.914, 5.929], [5.187, 4.408, 6.38], [7.48, 7.823, 7.815], [8.605, 7.514, 11.805], [4.714, 9.126, 6.253], [2.556, 3.998, 7.236], [10.042, 8.211, 12.154], [8.063, 4.488, 11.669], [4.048, 1.502, 12.174], [0.744, 0.199, 12.28], [6.7, 4.818, 6.758], [1.29, 4.928, 7.648], [7.441, 8.428, 12.417], [8.761, 9.79, 9.018], [6.369, 5.696, 23.689], [1.118, 8.45, 21.928], [4.467, 6.178, 16.18], [1.11, 5.722, 21.737], [2.484, 6.112, 15.913], [2.884, 1.801, 20.193], [8.1, 2.281, 18.144], [4.622, 8.452, 21.916], [4.621, 0.476, 21.731], [6.369, 0.446, 23.684], [10.335, 6.689, 16.032], [2.866, 5.697, 23.683], [9.871, 9.57, 22.226], [8.117, 1.733, 23.321], [2.868, 4.583, 19.934], [8.117, 6.982, 23.318], [1.112, 0.854, 19.662], [2.897, 9.824, 20.163], [8.128, 7.658, 17.928], [4.618, 1.734, 23.315], [4.617, 3.2, 21.926], [4.604, 0.805, 19.67], [6.379, 4.608, 19.979], [9.868, 8.134, 23.753], [4.534, 7.433, 17.928], [8.026, 0.81, 19.629], [6.366, 8.137, 23.74], [4.666, 5.991, 19.602], [4.618, 6.986, 23.31], [6.416, 5.633, 15.906], [6.366, 2.887, 23.75], [6.311, 1.918, 19.801], [1.114, 3.197, 21.925], [9.866, 5.692, 23.689], [8.124, 8.446, 21.928], [10.066, 8.792, 18.122], [9.864, 4.316, 22.218], [9.865, 2.885, 23.746], [4.377, 2.421, 18.288], [9.931, 4.632, 20.041], [8.165, 6.094, 19.602], [2.865, 4.318, 22.218], [1.333, 10.046, 18.162], [2.872, 8.136, 23.74], [2.882, 8.681, 18.548], [9.872, 0.444, 23.697], [9.92, 3.348, 18.324], [4.875, 7.847, 15.233], [2.866, 2.886, 23.745], [2.871, 9.569, 22.215], [8.124, 0.471, 21.74], [4.62, 5.722, 21.733], [2.907, 7.109, 19.889], [1.117, 1.733, 23.317], [2.873, 0.445, 23.682], [9.726, 9.855, 19.846], [8.293, 4.921, 17.955], [6.367, 9.83, 20.109], [6.21, 3.345, 18.188], [6.368, 4.318, 22.22], [8.115, 3.193, 21.926], [1.115, 6.984, 23.317], [9.854, 2.576, 16.427], [1.234, 7.564, 18.079], [8.116, 5.721, 21.736], [1.083, 6.078, 19.58], [1.336, 2.532, 18.411], [9.885, 7.17, 19.726], [1.114, 0.475, 21.736], [6.367, 7.167, 19.747], [6.375, 9.569, 22.215], [8.288, 1.119, 16.336], [4.817, 4.919, 17.899], [0.238, 2.731, 13.207], [6.368, 8.594, 14.112], [4.297, 4.343, 14.999], [9.529, 10.126, 16.741], [5.586, 1.902, 12.473], [8.436, 5.961, 12.264], [9.847, 3.252, 14.732], [7.698, 3.487, 12.904], [2.894, 3.098, 18.986], [9.838, 1.875, 19.8], [4.529, 9.946, 18.155], [6.544, 2.806, 16.175], [6.272, 8.747, 18.376], [7.779, 7.841, 15.156], [8.374, 6.276, 16.173], [6.508, 4.151, 14.584], [6.86, 0.007, 14.499], [5.812, 5.567, 13.093], [0.876, 4.376, 15.094], [7.444, 1.31, 12.991], [7.302, 10.417, 17.868], [2.67, 4.122, 13.908]]}, "structure_after_r2SCAN": {"cell_angstrom": [10.5, 10.5, 29.0], "elements": "O O Si O O O O Si O O O Si O O O Si O Si Si O O O O O O O Si O Si Si O O O Si O O Si O Si O Si O O O O Si O O Si O Si O O O O Si O O Si O O Si Si O O Si Si O Si Si O O O O Hf O O O O O O O O O Hf Hf O Hf Hf O O Hf O Hf O O O Hf O Hf Hf O O O O O O Hf Hf O O O Hf Hf O O Hf O Hf O O Hf O O O Hf O O O O Hf Hf O Hf O O O Hf O O O O Hf Hf O O Zr O O O O Al O Al O O O Zr O Zr Zr O O O Zr O Zr", "tags": "10001001100001100100101100100110101011111001100111110011100001001111001122121112221222121112211211212121222122111212121122221221111222112111212111111111111111111111111", "positions_angstrom": [[6.446, 9.052, 9.909], [10.329, 9.98, 5.472], [3.38, 1.358, 6.175], [6.757, 5.049, 8.369], [0.67, 9.312, 9.991], [6.169, 8.656, 5.672], [4.841, 9.188, 7.854], [0.912, 5.485, 16.122], [4.094, 10.35, 12.531], [3.032, 5.545, 5.247], [8.821, 7.913, 5.548], [7.364, 7.682, 6.215], [7.902, 3.769, 6.4], [8.483, 7.414, 10.165], [3.673, 1.829, 10.651], [0.332, 0.782, 6.29], [10.494, 8.426, 7.58], [4.328, 2.023, 9.157], [10.331, 9.633, 8.67], [9.469, 2.91, 8.396], [9.369, 4.116, 10.781], [4.723, 3.605, 8.996], [4.922, 5.848, 10.425], [5.503, 0.874, 9.247], [10.488, 4.592, 6.692], [1.016, 7.548, 5.281], [10.315, 3.418, 9.694], [3.54, 8.05, 5.909], [9.413, 3.357, 6.836], [4.617, 6.056, 12.042], [8.522, 4.411, 14.903], [0.295, 0.471, 7.894], [0.551, 2.215, 10.499], [10.304, 8.426, 5.95], [0.729, 4.774, 17.609], [1.853, 0.997, 5.855], [0.71, 9.171, 11.604], [3.176, 5.386, 12.45], [3.655, 8.983, 11.745], [2.994, 2.277, 13.107], [0.002, 1.59, 11.918], [9.912, 2.078, 5.968], [6.963, 6.157, 5.912], [6.798, 4.155, 10.689], [0.883, 4.539, 9.164], [3.625, 4.202, 6.013], [1.872, 6.428, 7.412], [8.658, 1.664, 14.316], [7.791, 8.51, 9.218], [3.892, 9.346, 10.194], [5.766, 4.702, 9.609], [8.95, 1.133, 11.626], [3.558, 1.579, 7.782], [3.666, 2.724, 5.324], [4.594, 7.737, 12.276], [5.161, 9.778, 9.291], [2.142, 8.526, 12.0], [4.324, 0.111, 5.708], [2.386, 6.914, 5.929], [5.187, 4.408, 6.38], [7.48, 7.823, 7.815], [8.609, 7.49, 11.788], [4.714, 9.126, 6.253], [2.556, 3.998, 7.236], [10.06, 8.16, 12.136], [8.062, 4.457, 11.642], [4.074, 1.488, 12.213], [0.737, 0.165, 12.242], [6.7, 4.818, 6.758], [1.29, 4.928, 7.648], [7.459, 8.448, 12.376], [8.764, 9.785, 9.03], [6.28, 5.451, 23.509], [1.03, 8.205, 21.748], [4.403, 5.994, 16.046], [1.022, 5.477, 21.557], [2.405, 5.97, 15.777], [2.795, 1.566, 20.022], [8.008, 2.035, 17.961], [4.534, 8.207, 21.736], [4.533, 0.232, 21.551], [6.281, 0.201, 23.504], [10.23, 6.569, 15.962], [2.778, 5.452, 23.503], [9.783, 9.325, 22.046], [8.028, 1.488, 23.141], [2.782, 4.339, 19.762], [8.029, 6.737, 23.138], [1.02, 0.616, 19.482], [2.804, 9.594, 19.988], [8.037, 7.424, 17.786], [4.53, 1.49, 23.135], [4.529, 2.955, 21.746], [4.516, 0.572, 19.49], [6.287, 4.365, 19.804], [9.78, 7.89, 23.573], [4.45, 7.19, 17.8], [7.941, 0.56, 19.437], [6.278, 7.892, 23.56], [4.58, 5.752, 19.436], [4.53, 6.742, 23.13], [6.323, 5.426, 15.765], [6.278, 2.642, 23.57], [6.227, 1.675, 19.619], [1.026, 2.953, 21.745], [9.777, 5.448, 23.509], [8.036, 8.202, 21.748], [9.996, 8.54, 17.925], [9.775, 4.072, 22.038], [9.777, 2.64, 23.566], [4.29, 2.184, 18.118], [9.841, 4.401, 19.876], [8.082, 5.872, 19.439], [2.777, 4.073, 22.038], [1.246, 9.798, 17.992], [2.783, 7.891, 23.56], [2.801, 8.446, 18.389], [9.783, 0.199, 23.517], [9.825, 3.114, 18.159], [4.87, 7.722, 15.206], [2.778, 2.641, 23.565], [2.783, 9.324, 22.034], [8.036, 0.226, 21.56], [4.531, 5.477, 21.553], [2.828, 6.88, 19.745], [1.028, 1.488, 23.137], [2.784, 0.2, 23.502], [9.636, 9.611, 19.654], [8.202, 4.69, 17.802], [6.288, 9.592, 19.932], [6.126, 3.106, 18.022], [6.28, 4.073, 22.04], [8.026, 2.948, 21.746], [1.027, 6.739, 23.137], [9.799, 2.368, 16.273], [1.173, 7.316, 17.925], [8.027, 5.476, 21.556], [1.005, 5.848, 19.427], [1.244, 2.299, 18.249], [9.806, 6.938, 19.554], [1.026, 0.23, 21.556], [6.279, 6.93, 19.59], [6.287, 9.324, 22.035], [8.212, 0.868, 16.145], [4.721, 4.686, 17.725], [0.217, 2.679, 13.112], [6.31, 8.497, 14.049], [4.207, 4.206, 14.829], [9.453, 9.9, 16.567], [5.559, 1.979, 12.671], [8.408, 5.938, 12.252], [9.793, 3.12, 14.624], [7.714, 3.381, 12.811], [2.804, 2.856, 18.812], [9.741, 1.633, 19.626], [4.444, 9.71, 17.99], [6.45, 2.613, 15.998], [6.183, 8.503, 18.2], [7.702, 7.649, 15.02], [8.268, 6.064, 16.037], [6.39, 3.938, 14.424], [6.899, -0.108, 14.481], [5.757, 5.488, 13.017], [0.771, 4.282, 14.98], [7.457, 1.171, 12.876], [7.208, 10.17, 17.679], [2.547, 4.054, 13.785]]}, "run_times": ["melt and quench of 2 cells with the learned potential PET-MAD, 64 runs (167 atoms): 2,811 to 7,148 s each on 4 vCPUs (AMD EPYC, Intel Xeon).", "r²SCAN relaxation, 128 runs (167 atoms): 130 to 963 s each on 16 vCPUs (AMD EPYC, Intel Xeon).", "HSE06 single point, 4 runs (167 atoms): 444 to 1,041 s each on 16 vCPUs (AMD EPYC, Intel Xeon)."]}